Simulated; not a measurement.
{"formula": "SiTe", "space_group": "Cmc2_1", "property": "phonon spectrum", "method": {"name": "harmonic phonons by finite displacements in r²SCAN+rVV10", "program": "The DFT code for the forces and phonopy 4.13 for the interpolation, with our own scripts for the force constants and sums", "known_error": "In our tests of r²SCAN on insulators without moments, the highest optical frequency at Γ, without any longitudinal shift, was typically 1.3% from the measured one (91 crystals) and the entropy at 298 K 1.2% (62), with nine in ten within about 6 and 4%, but one soft polar mode was 30% too low."}, "notes": ["The force constants are from frozen waves at 6 distinct wavevectors, on a superlattice that is at least 7 Å across.", "The LO–TO splitting is from Born charges and ε∞ found by perturbation theory with r²SCAN.", "The optical frequencies at Γ are without the shift of the longitudinal modes.", "The sums over the modes are given whether or not the crystal survives to each temperature, and leave out anharmonicity and thermal expansion.", "An instability between the calculated wavevectors could be missed, as could a weak one to a uniform strain.", "The Debye temperature is that of a Debye spectrum with the same mean frequency, and can lie far from the usual one, which rests on the sound waves.", "The dispersion's lines are in the reciprocal axes of the conventional cell, and run from Γ up to the wave that doubles the primitive cell. A point with * is interpolated, which is least sure for the lowest branches, and can make a real mode imaginary. At ζ = 0 the longitudinal modes have their shift for that direction. On a superlattice under 10 Å across, a low mode with * can be off by half or more, as one was in our test of HfVGe.", "Wavevectors q are in the reciprocal axes of the conventional cell. After ≡ comes the shortest equivalent one.", "The values leave out spin–orbit coupling.", "The remaining notes are on the crystal's structure and ground state.", "Without spin–orbit coupling, a narrow gap in r²SCAN+rVV10 of a compound of Sb, Te, Hg or Tl can be too wide as well as too narrow."], "caution": "Some of these results are doubtful; see the notes after them.", "values": {"has_imaginary_modes": false, "highest_frequency_cm-1": 510, "optical_frequencies_at_gamma_cm-1": [58, 69, 88, 135, 306, 312, 340, 440, 508], "highest_longitudinal_frequency_at_gamma_cm-1": 510, "frequencies_at_zone_boundary_cm-1": {"q = (1, 0, 0) ≡ (0, 1, 0)": [24, 35, 38, 48, 71, 86, 136, 306, 310, 338, 442, 506], "q = (1/2, 1/2, 0)": [26, 47, 66, 75, 85, 120, 152, 274, 347, 363, 409, 498], "q = (1, 0, 1/2) ≡ (0, 1, 1/2)": [58, 58, 59, 59, 97, 97, 298, 298, 308, 308, 450, 450], "q = (0, 0, 1/2)": [61, 61, 67, 67, 89, 89, 292, 292, 307, 307, 447, 447], "q = (1/2, 1/2, 1/2)": [69, 69, 102, 102, 105, 105, 250, 250, 348, 348, 430, 430]}, "dispersion_cm-1": {"(ζ, 0, 0)": {"ζ = 0": [0, 0, 0, 58, 69, 88, 135, 312, 327, 340, 440, 508], "ζ = 1/4*": [32, 41, 49, 60, 76, 114, 137, 310, 338, 338, 425, 503], "ζ = 1/2*": [26, 48, 66, 77, 83, 120, 152, 274, 347, 363, 409, 498], "ζ = 3/4*": [35, 39, 43, 60, 78, 117, 140, 308, 333, 338, 425, 501], "ζ = 1": [24, 35, 38, 48, 71, 86, 136, 306, 310, 338, 442, 506]}, "(0, ζ, 0)": {"ζ = 0": [0, 0, 0, 58, 69, 88, 135, 306, 312, 342, 440, 510], "ζ = 1/4*": [8, 13, 14, 57, 70, 88, 135, 306, 311, 341, 440, 509], "ζ = 1/2*": [16, 24, 26, 53, 71, 87, 136, 306, 311, 340, 441, 508], "ζ = 3/4*": [22, 32, 35, 49, 71, 86, 136, 306, 310, 339, 441, 506], "ζ = 1": [24, 35, 38, 48, 71, 86, 136, 306, 310, 338, 442, 506]}, "(0, 0, ζ)": {"ζ = 0": [0, 0, 0, 58, 82, 88, 137, 306, 312, 340, 441, 508], "ζ = 1/8*": [14, 17, 37, 63, 87, 93, 153, 306, 311, 337, 439, 504], "ζ = 1/4*": [32, 33, 59, 75, 81, 98, 202, 306, 310, 327, 434, 490], "ζ = 3/8*": [48, 51, 70, 73, 85, 93, 255, 306, 309, 313, 434, 469], "ζ = 1/2": [61, 61, 67, 67, 89, 89, 292, 292, 307, 307, 447, 447]}}, "density_of_states": {"bin_width_cm-1": 40, "percent_of_modes": [5, 25, 19, 3, 2, 2, 5, 10, 13, 0, 8, 4, 5]}, "mean_frequency_cm-1": 209, "mean_frequency_by_element_cm-1": {"Si": 320, "Te": 97}, "debye_temperature_of_the_mean_frequency_K": 400, "widest_gap_cm-1": 41, "branch_groups": [{"branches": 6, "range_cm-1": [0, 125], "kinetic_energy_percent": {"Te": 88, "Si": 12}}, {"branches": 4, "range_cm-1": [134, 363], "kinetic_energy_percent": {"Si": 83, "Te": 17}}, {"branches": 2, "range_cm-1": [404, 510], "kinetic_energy_percent": {"Si": 98}}], "zero_point_energy_meV_per_atom": 38.8, "vibrational_free_energy_meV_per_atom": {"50 K": 38, "100 K": 32, "200 K": 11, "298 K": -20, "600 K": -156, "1000 K": -394}, "vibrational_entropy_J_per_K_mol_atoms": {"50 K": 6.3, "100 K": 14.2, "200 K": 26.0, "298 K": 34.4, "600 K": 50.7, "1000 K": 63.2}, "isochoric_heat_capacity_J_per_K_mol_atoms": {"50 K": 9.0, "100 K": 14.0, "200 K": 19.8, "298 K": 22.2, "600 K": 24.2, "1000 K": 24.7}, "isochoric_specific_heat_at_298_K_J_per_g_K": 0.285, "mean_on_site_force_constant_N_per_m": {"Si": 195, "Te": 112}, "rms_displacement_along_one_axis_at_298_K_Å": {"Si": 0.114, "Te": 0.126}, "rms_displacement_along_one_axis_at_0_K_Å": {"Si": 0.052, "Te": 0.044}, "rms_displacement_by_axis_at_298_K_Å": {"Si": {"a": 0.1, "b": 0.129, "c": 0.109}, "Te": {"a": 0.099, "b": 0.132, "c": 0.143}}}, "structure": {"cell": {"a": 3.839, "b": 14.69, "c": 4.066}, "sites": [["Si", "4a", 0, 0.0414, 0], ["Te", "4a", 0, 0.3496, 0.3936]], "relaxed_in": "r²SCAN+rVV10", "starting_structure": "a calculated one from the Alexandria database"}, "ground_state": {"method": "r²SCAN+rVV10", "program": "dft", "energy_above_hull_meV_per_atom": 58, "magnetic_order": "none"}, "notes_on_the_results": {"notes": ["The zone's boundary is listed only where a wave doubles the cell. The softest mode there has 77% of its kinetic energy on Te and 23% on Si, and moves the atoms mostly along c. Si moves furthest.", "The displacements are rough, since they rest on long waves that slide layers, chains or molecules past one another.", "The remaining notes are on the crystal's structure and ground state.", "The crystal's relaxation began in space group P2_1 with 4 atoms in the primitive cell, and ended within 0.03 Å of the higher symmetry of space group Cmc2_1."]}, "run_times": {"this_property": ["r²SCAN+rVV10 single point, 33 runs: from 9 s (4 atoms, 512 k-points) to 17 s (8 atoms, 256 k-points) on 16 vCPUs, summing to 7.7 min.", "r²SCAN DFPT permittivity and Born charges with their ground state (4 atoms, 336 k-points, further k-points of its own for the field's response): 28 s on 16 vCPUs (AMD EPYC).", "phonopy, phonon spectrum and thermal properties from given force constants (4 atoms): 2 s on 4 vCPUs (AMD EPYC).", "phonopy, phonon density of states from given force constants (4 atoms): 2 s on 4 vCPUs (AMD EPYC).", "phonopy, phonon dispersion from given force constants (4 atoms): 1 s on 4 vCPUs (AMD EPYC).", "Together these used 2.2 vCPU-hours."]}}